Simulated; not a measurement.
{"formula": "Tb2Tl", "space_group": "Pmmn", "property": "orbital make-up of the electronic states", "method": {"name": "r²SCAN, with Löwdin's projections of the states", "program": "our DFT code", "known_error": "In our tests on 61 crystals, our DFT code and VASP agreed within 0.05 eV on a centre and 1 point on a share nine times in ten, but another choice of orbitals often changes a share by 10 to 60% of itself, and typically moves a centre by 0.1 eV, or by 0.3 for an early metal's d and 0.7 for a metal's p."}, "notes": ["Our DFT code projects the states on free atoms' orbitals, made orthogonal by Löwdin's method, and our own script averages over energy, so counts and shares are approximate.", "A shell's centre is the mean energy of the middle 80% of its filled states, over all its element's atoms, and its marks are the means around their 10% and 90% points. Its count includes its share of the bonds, so a formally empty shell has one too.", "Energies are from the Fermi level, and states are counted down to −17 eV. A shell may have gaps between its marks, so its centre is a mean and needn't be a level. Weight in a distant band can pull a mark far out, and the centre too.", "Densities of states are of both spins, and are converged to about 5%, except beside narrow peaks and in dips. Those at the Fermi level are averaged over about 0.1 eV, so beside a steep edge they take in its tail.", "The rest of the states lies in shells that aren't named, such as most elements' outer s, or in no orbital, as between the atoms. Most metals' empty p shells aren't projected on, so their neighbours' counts and shares take in part of that weight.", "The d shell of Tb is wide enough to take in part of the neighbours' states, so its weight in the filled states and at the Fermi level can be too high.", "These states are calculated without spin–orbit coupling, which would split Tl 6p.", "The remaining notes are on the crystal's structure and ground state.", "Tb is calculated as trivalent, with its 4f electrons held in the core, so their moment and levels are left out. Its PAW file is pslibrary's, regenerated with an added f projector that was set by agreement with VASP.", "The ground state's values with spin–orbit coupling are our DFT code's without it, plus the changes that VASP finds in r²SCAN, since our DFT code can't add it with our PAW files that hold 4f electrons in the core."], "caution": "The crystal's structure or ground state is in some doubt; see the notes after the results.", "values": {"filled_shells": {"Tb 5d": {"electrons_per_atom": 2.1, "centre_eV": -1.45, "lower_mark_eV": -5.2, "upper_mark_eV": -0.3}, "Tl 6s": {"electrons_per_atom": 1.3, "centre_eV": -6.93, "lower_mark_eV": -7.5, "upper_mark_eV": -5.6}, "Tl 6p": {"electrons_per_atom": 2.5, "centre_eV": -1.67, "lower_mark_eV": -3.1, "upper_mark_eV": -0.6}}, "states_at_the_fermi_level_per_eV_per_atom": 0.45, "mean_states_per_eV_per_atom_in_ranges_from_the_fermi_level": {"−1.5 to 0 eV": 0.89, "−0.3 to 0 eV": 0.63, "0 to 0.3 eV": 0.53, "0 to 1.5 eV": 0.85}, "shares_at_the_fermi_level_percent": {"Tb 5d": 81, "Tl 6p": 13, "Tl 6s": 1, "the rest": 5}, "states_at_the_fermi_level_per_eV_per_atom_of_its_element": {"Tb 5d": 0.55, "Tl 6s": 0.007, "Tl 6p": 0.18}}, "structure": {"origin_choice": 2, "cell": {"a": 5.42, "b": 6.728, "c": 9.284}, "sites": [["Tb", "2a", 0.25, 0.25, 0.0774], ["Tb", "2b", 0.25, 0.75, 0.4073], ["Tb", "4e", 0.25, 0.5132, 0.7415], ["Tl", "2a", 0.25, 0.25, 0.416], ["Tl", "2b", 0.25, 0.75, 0.078]], "relaxed_in": "r²SCAN", "starting_structure": "a measured one from the Crystallography Open Database"}, "ground_state": {"method": "r²SCAN", "program": "our DFT code", "energy_above_hull_meV_per_atom": 15, "magnetic_order_without_4f_moments": "ferromagnetic", "kind_of_order_is_decided_in_this_method": false}, "notes_on_the_results": {"notes": ["Within 1.5 eV of the Fermi level the density of states, per eV and atom and averaged over about 0.1 eV, is highest (1.44) at −1.00 eV. It stays above half of that from −1.68 to −0.73 eV, which reaches beyond those 1.5 eV. Within 1.5 eV of the Fermi level it is lowest (0.45) at the Fermi level.", "The remaining notes are on the crystal's structure and ground state.", "The crystal's relaxation began in space group P6_3/mmc with 6 atoms in the primitive cell, and didn't keep that symmetry.", "The magnetic order is undecided, since the lowest states are too close to rank with confidence. DFT often gives a metal weak moments, outside its 4f shells, that the real one lacks, so this one's may not be real.", "Its lanthanide's own metal may have a lower magnetic order or stacking than we have counted, which could raise the energy above the hull slightly."]}, "run_times": {"this_property": ["Our DFT code, r²SCAN single point with density of states (24 atoms, 126 k-points, 480-point k-mesh for the density of states, spin-polarised): 13 min on 16 vCPUs (AMD EPYC)."]}}